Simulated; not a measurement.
{"formula": "ZrTi3N4", "space_group": "Pm-3m", "property": "phonon-limited electrical resistivity", "method": {"name": "Harmonic phonons and their coupling to the electrons by linear response in r²SCAN, without spin–orbit coupling, and then the Boltzmann equation, whose result our own script scales to the converged plasma energy", "program": "dft", "known_error": "In our tests it gave 0.35 to 1.6 times the measured resistivities of 37 compounds, and typically 0.85 times."}, "notes": ["The resistivity is the ordered model's. Scattering by disorder is left out, and can far outweigh the phonons', so the disordered alloy's may be many times higher.", "The mesh of phonons stands for a supercell 13 Å wide. The electrons' smearing of 0.4 eV, with which the phonons were calculated, can hide a weak charge-density wave.", "In our tests on 20 superconductors, λ in r²SCAN was typically 1.5 times the value inferred from experiment."], "caution": "Some of these results are doubtful; see the notes after them.", "structure": {"cell": {"a": 4.343}, "sites": [["Zr", "1a", 0, 0, 0], ["Ti", "3c", 0, 0.5, 0.5], ["N", "1b", 0.5, 0.5, 0.5], ["N", "3d", 0.5, 0, 0]], "relaxed_in": "r²SCAN", "starting_structure": "an ordered model of a disordered alloy, made by putting other elements into a structure from the Materials Project or the Crystallography Open Database and relaxing it with the learned potential PET-OMat"}, "values": {"resistivity_300K_microohm_cm": 22, "resistivity_rise_300K_percent_per_K": 0.41, "resistivity_77K_microohm_cm": 2.3, "resistivity_of_8nm_wire_along_best_of_three_axes_300K_microohm_cm": 27, "current_weighted_mean_free_path_300K_nm": 2.9, "drude_lifetime_300K_fs": 3.8, "electronic_thermal_conductivity_by_wiedemann_franz_300K_W_per_m_K": 33, "plasma_energy_eV": 7.6, "root_mean_square_fermi_speed_1e6_m_per_s": 0.73, "states_of_both_spins_at_fermi_level_per_eV_per_atom": 0.42, "electron_phonon_coupling_lambda": 0.9, "transport_electron_phonon_coupling": 1.23, "phonon_energy_below_which_half_of_the_transport_coupling_lies_meV": 23, "phonon_energy_below_which_half_of_the_resistivity_at_77K_lies_meV": 19}, "ground_state": {"method": "r²SCAN", "program": "dft", "energy_above_hull_meV_per_atom": 74, "magnetic_order": "none"}, "notes_on_the_results": {"notes": ["In μΩ cm, the resistivity is 1207 times the transport coupling, λ_tr, over the square of the plasma energy in eV, times 0.88 for how fully 300 K excites the phonons, and times 0.98 for the rest: the current favours the states that scatter least, and the bands change within kT of the Fermi level. The rise with temperature and the value at 77 K are by Ziman's formula, which at 77 K lay 10 to 80% above the full Boltzmann equation in our tests.", "The mean free path is so short that a real crystal's resistivity would begin to saturate, below the value given. The wire is a square one along an edge of the cubic cell, whose walls scatter every electron diffusely. Wires in other directions may differ: in our two tests on cubic metals, they gave up to 7% more in NiAl, and about twice as much in ReO₃.", "The mean free path isn't scaled to the converged plasma energy, and its convergence with the mesh for the Fermi surface wasn't checked. With an eighth of the points on the mesh for the Fermi surface, the resistivity comes out 5% lower, and the wire's differs by 1%. That is usually mostly the coarser mesh's own error, and no error bar. The full mesh's density of states is within 3% of the converged one. The phonons' own mesh wasn't refined. The phonons were calculated directly at none of the wavevectors that would double the primitive cell, so an instability there could be missed."]}, "run_times": {"this_property": ["r²SCAN single point, 2 runs (8 atoms): 5 s (108 k-points) and 6 s (1,024 k-points) on 4 vCPUs (AMD EPYC).", "r²SCAN relaxation (8 atoms, 500 k-points, 4 steps): 7 s on 4 vCPUs (AMD EPYC).", "r²SCAN DFPT electron–phonon coupling with its ground state, Boltzmann resistivity and Eliashberg equations (8 atoms, 9×9×9 k-mesh, 3×3×3 q-mesh, 20×20×20 fine k- and q-mesh): 23 min on 60 vCPUs (Intel Xeon).", "Together these used 23 vCPU-hours."]}}